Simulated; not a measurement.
{"formula": "BaZr(BO3)2", "space_group": "R-3c", "property": "surface energy and band edges", "of": {"face": "(1 0 -1 4)", "termination": "O, with B at 1.20 Å, O at 1.54 Å, O at 2.01 Å and BaZr at 3.08 Å beneath it as cut"}, "method": {"name": "r²SCAN on a slab, with HSE06 for the band edges that are marked so", "program": "dft", "known_error": "In our tests on ten faces, ionisation energies were on average 0.4 eV off in HSE06 and 0.8 in r²SCAN, and up to 1.1 and 1.7 too low (MgO), and seven faces' affinities 0.3 and 0.4 eV off on average, and up to 0.9 and 1.2; the surface energy is untested."}, "notes": ["The band edges are the crystal's own, and leave out the face's states in the gap.", "The cut isn't flat, but goes round some atoms.", "The cut breaks 24.1 Ba–O (2.79 to 3.30 Å) and 6.0 Zr–O (2.09 Å) bonds per nm², for the two new faces together.", "The slab is bare and stoichiometric. A learned potential (PET-OMat) chose its cut and starting positions, from which r²SCAN relaxed it, with its middle held. A reconstruction may have been missed.", "The remaining notes are on the crystal's structure and ground state.", "The gap in r²SCAN is typically 20 to 30% too narrow, by our tests."], "caution": "Some of these results are doubtful; see the notes after them.", "structure": {"cell": {"a": 5.173, "c": 34.048}, "sites": [["Ba", "6a", 0, 0, 0.25], ["Zr", "6b", 0, 0, 0], ["B", "12c", 0, 0, 0.1309], ["O", "36f", 0.0347, 0.459, 0.2968]], "relaxed_in": "r²SCAN", "starting_structure": "a measured one from the Crystallography Open Database", "slab": {"atoms": 100, "thickness_A": 19.8, "surface_cell": {"a": 5.17, "b": 12.83, "gamma": 90.0}}}, "values": {"surface_energy_J_per_m2": 0.74, "ionisation_energy_eV": 7.2, "electron_affinity_eV": 2.34, "ionisation_energy_hse06_eV": 8.04, "electron_affinity_hse06_eV": 2.0, "gap_at_face_eV": 4.57, "empty_surface_states_below_conduction_bottom_eV": 0.29, "tensile_surface_stress_averaged_over_directions_N_per_m": 0.8, "outer_atoms_move_out_from_slab_middle_A": {"O": -1.9}}, "ground_state": {"method": "r²SCAN", "program": "dft", "energy_above_hull_meV_per_atom": 0, "magnetic_order": "none"}, "notes_on_the_results": {"notes": ["Relaxing moves O atoms by up to 2.2 Å, so the values are of a face that has rearranged, and may no longer end as it was cut."]}, "run_times": {"this_property": ["The learned potential PET-OMat, first guess at the structure, which DFT may not use (20 atoms): 9 s on 4 vCPUs (Intel Xeon).", "The learned potential PET-OMat, screening and relaxations of candidate slabs, 3 runs (at most 128 atoms): from 95 s (1 face) to 27 min (13 faces) on 16 vCPUs (AMD EPYC), summing to 33 min.", "r²SCAN relaxation in a fixed cell, 2 runs (8 k-points, cell with vacuum): 82 s (40 atoms, 6 steps) and 2.7 min (60 atoms, 7 steps) on 4 vCPUs (Intel Xeon 6975P-C).", "r²SCAN relaxation in a fixed cell, 2 runs (8 k-points, cell with vacuum): 7 s (100 atoms, 8 steps) and 8 s (80 atoms, 12 steps) on one H100 GPU.", "r²SCAN relaxation in a fixed cell, 2 runs (8 k-points, cell with vacuum): 87 s (60 atoms, 9 steps) and 2.7 min (100 atoms, 11 steps) on 16 vCPUs (Intel Xeon).", "r²SCAN single point, 9 runs: from 14 s (20 atoms, 56 k-points) to 3.1 min (100 atoms, 8 k-points, cell with vacuum) on 4 vCPUs, summing to 10 min.", "r²SCAN single point, 3 runs (cell with vacuum): from 16 s (60 atoms, 6 k-points) to 84 s (100 atoms, 8 k-points) on 16 vCPUs, summing to 2.1 min.", "r²SCAN single point with band energies, 3 runs (cell with vacuum): from 1.9 min (100 atoms, 8 k-points, bands at 22 k-points) to 2.1 min (100 atoms, 8 k-points, bands at 18 k-points) on 16 vCPUs (Intel Xeon), summing to 5.9 min.", "r²SCAN single point with band energies, 2 runs (20 atoms, bands at 1 k-point): 7 s (32 k-points) and 8 s (25 k-points) on 4 vCPUs (Intel Xeon).", "HSE06 single point with band energies (20 atoms, 25 k-points, bands at 1 k-point): 22 s on 16 vCPUs (Intel Xeon).", "HSE06 single point, 3 runs (cell with vacuum): from 78 s (60 atoms, 3 k-points) to 5.5 min (60 atoms, 6 k-points) on 16 vCPUs (Intel Xeon), summing to 8.2 min.", "Together these used 15 vCPU-hours and 14 s of an H100.", "These runs were for 3 cuts of its faces together."]}}